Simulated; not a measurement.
{"formula": "PtBr", "space_group": "R-3m", "property": "refractive index and optical absorption", "method": {"name": "r²SCAN+rVV10 by independent particles, moved to HSE06's gap, without excitons, local fields, phonons or spin–orbit coupling", "program": "dft", "known_error": "In our tests on 54 crystals with direct gaps over 1.2 eV, it missed the refractive index measured below the gap by 3% on average, while Abbe numbers were about a quarter too high, and absorption near the edge was often only half the measured."}, "notes": ["Local fields would lower the index and the absorption most for light polarised perpendicular to its layers. In our tests on four layered semiconductors, that index less the one within the layers was 0.2 to 0.6 too high, so a large birefringence may be half the real one, and a small one many times too small or of the wrong sign. If p, d or f levels of Pt form a band edge, spin–orbit coupling mixes them, which can shrink the spread between polarisations.", "The onsets share the error of HSE06's gap. In our tests on nine compounds of Pd, Pt or Ir without moments, none an oxide, fluoride or chloride, HSE06 missed the measured gap by 0.3 eV on average, either way.", "Coordinates of k are in the reciprocal axes of the conventional cell."], "caution": "The crystal's structure or ground state is in some doubt; see the notes after the results.", "values": {"refractive_index_at_long_wavelengths": 3.85, "electronic_permittivity": 14.8, "refractive_index_at_589_nm": 4.33, "refractive_index_at_589_nm_by_polarisation": {"across c": 4.52, "along c": 4.23}, "birefringence_at_long_wavelengths": 0.586, "birefringence_at_589_nm": 0.288, "abbe_number": null, "onset_of_direct_absorption_at_1_per_μm_eV": 1.37, "onset_above_band_gap_eV": 0.31, "onset_of_direct_absorption_at_10_per_μm_eV": 1.71, "direct_absorption_at_589_nm_per_μm": 49, "efficiency_of_an_ideal_solar_cell_0.5_μm_thick_by_direct_absorption_percent": 23.6}, "structure": {"cell": {"a": 3.694, "c": 22.352}, "sites": [["Pt", "6c", 0, 0, 0.1342], ["Br", "6c", 0, 0, 0.4025]], "relaxed_in": "r²SCAN+rVV10", "starting_structure": "a calculated one from the Alexandria database"}, "ground_state": {"method": "r²SCAN+rVV10", "program": "dft", "energy_above_hull_meV_per_atom": 0, "magnetic_order": "none"}, "notes_on_the_results": {"notes": ["Every transition is moved up by 0.27 eV, which makes the least direct gap 1.33 eV, as in HSE06. The band gap in HSE06 is 1.06 eV, and without phonons nothing is absorbed between the two.", "The transition across r²SCAN+rVV10's least direct gap, at the zone-boundary point k = (0, 0, 1.5), is allowed: its Kane energy 2|p|²/m is 2.64 eV, as a mean over polarisations (4.0 across c and 0.00 along c). That is summed over the 2 transitions within about 0.03 eV of the lowest.", "Some polarisation reaches 1 per μm at 1.35 eV, and at 1.65 eV all of them do, a spread of 0.30 eV. By axis, it is first reached at 1.35 eV across c and 1.65 eV along c.", "Up to 8 eV, the mean ε₂, smoothed by 0.1 eV, has peaks of 22 at 2.0 eV, 27 at 2.5 eV and 8.9 at 6.5 eV.", "Light of 589 nm lies above the direct gap, so the index there is the real part of a complex one, which we haven't tested and which can change fast with the wavelength. The mean index doesn't rise from 656 nm to 486, where it is 5.81 and 4.12, so it has no Abbe number.", "Sunlight (AM1.5G) offers 45.2 mA/cm² above the band gap of 1.06 eV, of which a film 500 nm thick on a mirror, with no reflection at its front, absorbs 33.7 by direct transitions. With only the radiative loss of a perfect absorber with that gap, a film's efficiency would be 23.6%.", "The remaining notes are on the crystal's structure and ground state.", "In our tests on compounds of Rh, Ir, Pd, Pt or Au with oxygen or a halogen, so narrow a gap in r²SCAN+rVV10 was typically 45 to 65% narrower than HSE06's, which may itself be too wide."]}, "run_times": {"this_property": ["HSE06 single point with band energies (4 atoms, 200 k-points, bands at 2 k-points): 20 s on 16 vCPUs (AMD EPYC).", "HSE06 single point (4 atoms, 200 k-points): 11 s on 16 vCPUs (AMD EPYC).", "r²SCAN+rVV10 single point with independent-particle optics (4 atoms, 400 k-points, 53 bands, k·p interpolation between the k-points): 23 s on 4 vCPUs (AMD EPYC).", "r²SCAN+rVV10 single point with independent-particle optics (4 atoms, 400 k-points, 1 k-point for the optics, 17 empty bands): 8 s on 4 vCPUs (AMD EPYC).", "Together these used 10 vCPU-minutes."]}}